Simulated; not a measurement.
{"formula": "Pd4Te", "space_group": "Fdd2", "property": "electric field gradients and quadrupole couplings", "method": {"name": "r²SCAN", "program": "our DFT code", "known_error": "In our tests on 74 crystals, 83 quadrupole couplings of various elements lay typically 10% from the measured ones, and within 25% four times in five, though small ones can be far off."}, "notes": ["The gradients are for atoms at rest. Vzz is the tensor's principal value of largest size. A coupling is the size of eQVzz/h, for the isotope's tabulated quadrupole moment Q (Stone, IAEA, INDC(NDS)-0833, 2021). A site's number counts its element's sites in the structure's order.", "Spin–orbit coupling is left out, which can move the gradients at and beside Te. In our tests it moved some heavy elements' by next to nothing, and Bi's in Bi₂Se₃ by over half."], "caution": "Some of these results are doubtful; see the notes after them.", "values": {"sites": {"Pd1": {"Vzz_1e21_V_per_m2": 6.11, "asymmetry": 0.98, "isotope": "105Pd", "quadrupole_coupling_size_MHz": 97.5, "highest_NQR_line_MHz": 25.9}, "Pd2": {"Vzz_1e21_V_per_m2": -4.36, "asymmetry": 0.64, "Vzz_axis": "at 82° to its shortest bond (to Te)", "isotope": "105Pd", "quadrupole_coupling_size_MHz": 69.6, "highest_NQR_line_MHz": 19.5}, "Te": {"Vzz_1e21_V_per_m2": 8.78, "asymmetry": 0.59}}}, "structure": {"cell": {"a": 9.71, "b": 13.206, "c": 5.167}, "sites": [["Pd", "16b", 0.0548, 0.1977, 0], ["Pd", "16b", 0.0553, 0.1051, 0.5153], ["Te", "8a", 0, 0, 0.0886]], "relaxed_in": "r²SCAN", "starting_structure": "a calculated one from the Alexandria database"}, "ground_state": {"method": "r²SCAN", "program": "our DFT code", "energy_above_hull_meV_per_atom": 49, "magnetic_order": "none"}, "notes_on_the_results": {"notes": ["By Löwdin's projections, Pd1's d orbitals hold 9.40 electrons, and dxy + dx²−y² − (dxz + dyz)/2 − dz² is +0.09, with z along the axis of Vzz; Pd2's d orbitals hold 9.41 electrons, and dxy + dx²−y² − (dxz + dyz)/2 − dz² is −0.04, with z along the axis of Vzz. These counts move charge from anions to cations, so they compare only between sites with like neighbours, and to about 0.03 electron. A positive imbalance makes Vzz more positive, but uneven p orbitals, which aren't counted, often outweigh it.", "The gradient at Pd1 and Pd2 is what is left of large parts that cancel. In our repeats of gradients over 0.3 × 10²¹ V/m² that passed our other checks, our DFT code's and VASP's sizes differed by over a quarter at 3 of 36 sites of Pd and 12 of 55 of Pt.", "At Te, a coarser mesh of k-points may change the gradient by up to a quarter, or by 0.04 × 10²¹ V/m² where it is small.", "Where the asymmetry is near 1, Vzz's sign and axis say little.", "The remaining notes are on the crystal's structure and ground state.", "Another structure of this formula, one built by analogy with a form of Pd₄Se, in space group P-42_1c, lies 8 meV per atom below the crystal."]}, "run_times": {"this_property": ["Our DFT code, r²SCAN single point with electric field gradients, 2 runs (10 atoms): 22 s (1,280 k-points) and 50 s (2,916 k-points) on 16 vCPUs (AMD EPYC).", "Our DFT code, r²SCAN single point (10 atoms, 500 k-points): 62 s on 4 vCPUs (AMD EPYC).", "Together these used 23 vCPU-minutes."]}}